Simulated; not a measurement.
{"formula": "Rb2KNpO4", "space_group": "C2/m", "property": "effective masses", "method": {"name": "r²SCAN without spin–orbit coupling or phonons, as the bare bands' conductivity masses, averaged over each edge's carriers at 300 K", "program": "The DFT code and BoltzTraP2 26.3.1"}, "notes": ["A carrier's mass is the harmonic mean over directions.", "The distance to the next band is the least at one k-point, among the states within 0.1 eV of the edge.", "A density-of-states mass is that of one band with both spins which would hold as many carriers.", "The moments are held in their order, which a real crystal may have lost at 300 K. Another order, even of nearly the same energy, can halve or double a heavy mass.", "Values are capped at 50 mₑ. A heavier mass is only rough, and the interpolation's noise can make it far too light.", "In reality an actinide's 5f bands are much changed by spin–orbit coupling and by correlation, which are left out, so the figures for any edge that is made of them are only a rough guide.", "Coordinates of k are in the reciprocal axes of the conventional cell.", "The remaining notes are on the crystal's structure and ground state.", "A partly filled 5f shell has several states in r²SCAN, and a calculation can end in one that is up to 0.1 eV per atom above the lowest, with another gap and another ranking of the magnetic orders.", "The ground state's moments on neptunium are the spins alone, without the orbital moments that spin–orbit coupling brings. The real moments on neptunium, and their order, may be quite different, or they may vanish.", "r²SCAN puts the filled 5f levels of neptunium too high and the empty ones too low, so the real gap may be much wider than r²SCAN's, as it was by 1.5 to 2 eV in our tests of three dioxides.", "With spin–orbit coupling a gap in r²SCAN is usually too narrow, so it needn't be nearer the real one than the gap without.", "r²SCAN can choose the wrong magnetic order, or give one to a crystal that really has none."], "caution": "Some of these results are doubtful; see the notes after them.", "structure": {"cell": {"a": 12.905, "b": 3.582, "c": 6.555, "beta": 103.42}, "sites": [["Rb", "4i", 0.2625, 0, 0.7577], ["K", "2a", 0, 0, 0], ["Np", "2d", 0, 0.5, 0.5], ["O", "4i", 0.0923, 0, 0.4118], ["O", "4i", 0.4039, 0, 0.2138]], "relaxed_in": "r²SCAN", "starting_structure": "a calculated one from the Alexandria database"}, "values": {"electron_mass_mₑ": 12, "electron_masses_by_direction_mₑ": {"along b": 4.4, "at 7° from the normal to the ab plane": "over 50", "at 7° from a": "over 50"}, "electron_density_of_states_mass_mₑ": 18, "effective_density_of_conduction_states_at_300_K_per_cm3": 2e+21, "conduction_bottom_at": "zone-boundary point k = (1, 0, −0.5)", "distance_to_the_next_conduction_band_of_its_spin_eV": 0.0, "distance_to_the_conduction_bottom_of_the_other_spin_eV": 0.47, "hole_mass_mₑ": 18, "hole_masses_by_direction_mₑ": {"along b": 6.0, "at 6° from a": "over 50", "at 6° from the normal to the ab plane": "over 50"}, "hole_density_of_states_mass_mₑ": 13, "effective_density_of_valence_states_at_300_K_per_cm3": 1.2e+21, "valence_top_at": "zone-boundary point k = (1, 0, 0)", "distance_to_the_next_valence_band_of_its_spin_eV": 0.5, "distance_to_the_valence_top_of_the_other_spin_eV": 1.73}, "ground_state": {"method": "r²SCAN", "program": "dft", "energy_above_hull_meV_per_atom": 0, "magnetic_order": "ferromagnetic", "kind_of_order_is_decided_in_this_method": false}, "notes_on_the_results": {"notes": ["Electrons, whose edge lies at the zone-boundary point k = (1, 0, −0.5): 4.41 mₑ along b, 60 at 7° from the normal to the ab plane and 240 at 7° from a, with a harmonic mean of 12.1. Their density-of-states mass, that of one band with both spins which would hold as many carriers as all their valleys do, is 18.4 mₑ. At the edge's own wavevector, the next band of its spin lies 0.12 eV higher. Among the states within 0.1 eV of the edge, that vertical distance falls to zero. The other spin's edge lies about 0.47 eV higher.", "The valence band comes within 0.02 eV of its top at the zone-boundary point k = (1, 0, −0.5) too.", "Holes, whose edge lies at the zone-boundary point k = (1, 0, 0): 6.00 mₑ along b, 900 at 6° from a and 2800 at 6° from the normal to the ab plane, with a harmonic mean of 17.9. Their band comes within 0.02 eV of that edge at the zone-boundary point k = (1, 0, −0.5), where the gap counts as direct. Their density-of-states mass, that of one band with both spins which would hold as many carriers as all their valleys do, is 13.1 mₑ. At the edge's own wavevector, the next band of its spin lies 0.61 eV lower. Among the states within 0.1 eV of the edge, that vertical distance falls to about 0.50 eV. The other spin's edge lies about 1.73 eV lower.", "HSE06 puts the conduction bottom at zone-boundary point k = (0.5, 0.5, 0), so the electrons' masses may differ from these.", "The gap of these bands, 1.25 eV, is well under HSE06's, 3.37, so their edges may be other states than the real ones, or have other shapes.", "The remaining notes are on the crystal's structure and ground state.", "The magnetic order is undecided, since the lowest states are too close to rank with confidence."], "on_the_method": {"known_error": "We have no test on magnets or on bands as narrow as its electrons' and holes', whose masses depend strongly on the functional, and whose real carriers often hop as small polarons."}}, "run_times": {"this_property": ["r²SCAN single point with band energies, 6 runs (8 atoms, 288 k-points, spin-polarised): from 15 s (bands at 2 k-points) to 83 s (bands at 320 k-points) on 16 vCPUs, summing to 4.0 min.", "BoltzTraP2, band interpolation and Boltzmann transport (8 atoms, 7 bands, 442 irreducible k-points): 9 s on 4 vCPUs (AMD EPYC).", "Together these used 65 vCPU-minutes."]}}